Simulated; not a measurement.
{"formula": "SiSeS", "space_group": "Cmmm", "property": "point defect", "of": {"defect": "interstitial H"}, "method": {"name": "DD-RSH-CAM supercell at one k-point, with the atoms held where r²SCAN+rVV10 left them after a search in PBEsol, and corrected for its size", "program": "VASP 6.6.1, with our DFT code for the band gap and the permittivities, and pydefect 0.10.1 for the correction", "known_error": "Hydrogen's levels were 0.13 eV from measured ones on average in eight semiconductors, though in wide gaps it came out deep where a shallow state is also seen."}, "notes": ["Charges from +1 to −3 were calculated, in a supercell of 48 atoms whose images lie 11.0 Å apart. There, at one mean-value k-point, away from Γ, VASP relaxed 17 defect structures with PBEsol, and then, with r²SCAN+rVV10, the best at each charge that the defect held. A relaxation stops, often at its first step in the second functional, once it is predicted to gain under 4 meV more in the first or 8 meV in the second, and that gain is counted. One that runs out of steps may have up to 50 meV left. The size correction (after Kumagai and Oba) uses a static permittivity of 3.8 to 8.2 by axis.", "Only its likeliest places were calculated, so a lower one may have been missed. Only the nearest neighbours are listed, so longer bonds may be left out.", "The remaining notes are on the crystal's structure and ground state.", "The gap in r²SCAN+rVV10 is typically 20 to 30% too narrow, by our tests."], "values": {"host_band_gap_eV": 3.8, "stable_charges": [1, -1], "transition_levels": [{"charges": "+1/-1", "above_valence_band_eV": 2.25, "below_conduction_band_eV": 1.55}]}, "structure": {"cell": {"a": 9.968, "b": 8.499, "c": 3.508}, "sites": [["Si", "4g", 0.139, 0, 0], ["Se", "4h", 0.2869, 0, 0.5], ["S", "4i", 0, 0.1907, 0]], "relaxed_in": "r²SCAN+rVV10", "starting_structure": "a calculated one from the Alexandria database"}, "ground_state": {"method": "r²SCAN+rVV10", "program": "our DFT code", "energy_above_hull_meV_per_atom": 16, "magnetic_order": "none"}, "notes_on_the_results": {"notes": ["VASP then ran DD-RSH-CAM on three of the defect's structures and on the perfect cell, with the atoms held. Those are the states that were stable in r²SCAN or might become so, and the hybrid hasn't tested any other charge. The valence-band top is the perfect cell's highest level, moved by r²SCAN's step from its k-point to the true top, and the gap of 3.8 eV is DD-RSH-CAM's by our DFT code. DD-RSH-CAM's share of exact exchange falls from 100% at short range to 21% at long range, which is the inverse of the crystal's electronic permittivity, and is half way between at 0.4 Å.", "As the Fermi level rises through the gap, the defect's charge goes from +1 to −1. (+1/−1) lies 2.25 eV above the valence-band top and 1.55 eV below the conduction-band bottom. It takes more than one electron at once (negative U), and there the charge 0 lies 0.48 eV higher.", "Counting from the valence-band top, the study from r²SCAN+rVV10's energies, in HSE06's gap of 3.0 eV, has (+1/−1) at 1.73 eV. That puts (+1/−1) 1.31 eV below HSE06's conduction-band bottom.", "At a charge of +1, it has 1 S at 1.50 Å. At a charge of −1, it has 2 Si at 1.63 to 1.87 Å, and one Si atom has moved 0.8 Å towards it."]}, "run_times": {"this_property": ["Our DFT code, r²SCAN DFPT permittivity and Born charges with their ground state (6 atoms, 96 k-points, 324-point k-mesh for the density and further k-points of its own for the field's response): 57 s on 4 vCPUs (AMD EPYC).", "Our DFT code, RPA@r²SCAN dielectric matrix at one q-point with its ground state (6 atoms, 4 k-points, 1,334 empty bands, 150 eV screening cutoff): 34 s on 16 vCPUs (Intel Xeon).", "Our DFT code, DD-RSH-CAM single point (6 atoms, 64 k-points): 30 s on 16 vCPUs (Intel Xeon).", "Our DFT code, DD-RSH-CAM's screened stand-in single point with band energies (6 atoms, 64 k-points, bands at 2 k-points): 22 s on 16 vCPUs (Intel Xeon).", "Our DFT code, r²SCAN single point, 2 runs (6 atoms): 6 s (64 k-points) and 10 s (288 k-points) on 4 vCPUs (AMD EPYC).", "Our DFT code, r²SCAN single point with band energies, 2 runs (6 atoms, 64 k-points): 6 s (bands at 11 k-points) and 10 s (bands at 95 k-points) on 4 vCPUs (AMD EPYC).", "Our DFT code, HSE06 single point with band energies (6 atoms, 64 k-points, bands at 2 k-points): 22 s on 16 vCPUs (Intel Xeon).", "Our DFT code, r²SCAN single point with band energies (6 atoms, 128 k-points, bands at 4 k-points): 6 s on 4 vCPUs (Intel Xeon).", "Our DFT code, r²SCAN DFPT Γ-point phonons, permittivity and Born charges with their ground state (6 atoms, 96 k-points, 324-point k-mesh for the density and further k-points of its own for the field's response): 41 s on 16 vCPUs (Intel Xeon).", "pydefect, finite-size charge corrections, 25 runs: 2 to 3 s each on 4 vCPUs (AMD EPYC), summing to 53 s.", "Its runs, timed or not, include those on the perfect crystal, and the semilocal search for the defect's structures."]}}